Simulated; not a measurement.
{"formula": "Gd3Ni", "space_group": "Pnma", "property": "orbital make-up of the electronic states", "method": {"name": "r²SCAN, with Löwdin's projections of the states", "program": "our DFT code", "known_error": "In our tests on 61 crystals, our DFT code and VASP agreed within 0.05 eV on a centre and 1 point on a share nine times in ten, but another choice of orbitals often changes a share by 10 to 60% of itself, and typically moves a centre by 0.1 eV, or by 0.3 for an early metal's d and 0.7 for a metal's p."}, "notes": ["Our DFT code projects the states on free atoms' orbitals, made orthogonal by Löwdin's method, and our own script averages over energy, so counts and shares are approximate.", "A shell's centre is the mean energy of the middle 80% of its filled states, over all its element's atoms, and its marks are the means around their 10% and 90% points. Its count includes its share of the bonds, so a formally empty shell has one too.", "r²SCAN puts Gd's filled 4f states about 3 eV too high, and its empty ones too low.", "Energies are from the Fermi level, and states are counted down to −12 eV, or −17 for Gd 5d. A shell may have gaps between its marks, so its centre is a mean and needn't be a level. Weight in a distant band can pull a mark far out, and the centre too.", "Densities of states are of both spins, and are converged to about 5%, except beside narrow peaks and in dips. Those at the Fermi level are averaged over about 0.1 eV, so beside a steep edge they take in its tail.", "The rest of the states lies in shells that aren't named, such as most elements' outer s, or in no orbital, as between the atoms. Most metals' empty p shells aren't projected on, so their neighbours' counts and shares take in part of that weight.", "The d shell of Gd is wide enough to take in part of the neighbours' states, so its weight in the filled states and at the Fermi level can be too high.", "These states are calculated without spin–orbit coupling, which would split Gd 4f.", "The remaining notes are on the crystal's structure and ground state.", "A real form can lie above another if it is made at high pressure or temperature. DFT can also misrank two forms, as r²SCAN puts rutile above anatase, and hcp Co above bcc.", "r²SCAN can choose the wrong magnetic order in a metal."], "values": {"filled_shells": {"Gd 5d": {"electrons_per_atom": 2.2, "centre_eV": -1.46, "lower_mark_eV": -3.0, "upper_mark_eV": -0.2}, "Gd 4f": {"electrons_per_atom": 7.0, "centre_eV": -5.49, "lower_mark_eV": -5.6, "upper_mark_eV": -5.4}, "Ni 3d": {"electrons_per_atom": 8.8, "centre_eV": -2.1, "lower_mark_eV": -2.5, "upper_mark_eV": -1.5}}, "states_at_the_fermi_level_per_eV_per_atom": 1.01, "mean_states_per_eV_per_atom_in_ranges_from_the_fermi_level": {"−1.5 to 0 eV": 0.89, "−0.3 to 0 eV": 0.94, "0 to 0.3 eV": 0.96, "0 to 1.5 eV": 1.43}, "shares_at_the_fermi_level_percent": {"Gd 5d": 72, "Ni 3d": 8, "Gd 4f": 2, "the rest": 17}, "states_at_the_fermi_level_per_eV_per_atom_of_its_element": {"Gd 5d": 0.98, "Gd 4f": 0.034, "Ni 3d": 0.31}}, "structure": {"cell": {"a": 6.966, "b": 9.912, "c": 6.322}, "sites": [["Gd", "4c", 0.0455, 0.25, 0.159], ["Gd", "8d", 0.1752, 0.0692, 0.6736], ["Ni", "4c", 0.3836, 0.25, 0.9297]], "relaxed_in": "r²SCAN", "starting_structure": "a measured one from the Crystallography Open Database"}, "ground_state": {"method": "r²SCAN", "program": "our DFT code", "energy_above_hull_meV_per_atom": 6, "magnetic_order": "ferromagnetic"}, "notes_on_the_results": {"notes": ["Within 1.5 eV of the Fermi level the density of states, per eV and atom and averaged over about 0.1 eV, is highest (4.99) at the upper end of that range. Within 1.5 eV of the Fermi level it is lowest (0.70) at −1.25 eV.", "The remaining notes are on the crystal's structure and ground state.", "The crystal lies 6 meV per atom above another structure of this formula, one from our own calculations in space group Cmcm."]}, "run_times": {"this_property": ["Our DFT code, r²SCAN single point with density of states (16 atoms, 120 k-points, 770-point k-mesh for the density of states, spin-polarised): 3.3 min on 16 vCPUs (AMD EPYC)."]}}